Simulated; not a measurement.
{"formula": "ZnSO4·7H2O", "space_group": "P2_12_12_1", "property": "relaxed structure and ground state", "method": {"name": "PBE", "program": "dft", "in_general": "The crystal is relaxed with density functional theory in a plane-wave PAW code, using PBE, a GGA functional, with spin. DFT starts from a learned potential's guess (PET-MAD or PET-OMat) where that lies near the starting structure, and from the starting structure too where the guess goes far. A few collinear magnetic orders are tried wherever a moment survives, and the relaxation keeps the starting symmetry unless such an order lowers it. All this is at 0 K, for perfectly ordered crystals, without zero-point energy, spin–orbit coupling, a Hubbard U or long-range dispersion forces."}, "structure": {"cell": {"a": 6.792, "b": 11.998, "c": 12.267}, "sites": [["Zn", "4a", 0.037, 0.0819, 0.3929], ["H", "4a", -0.02, 0.5138, 0.3714], ["H", "4a", 0.0237, 0.8965, 0.5254], ["H", "4a", 0.0322, 0.6373, 0.8919], ["H", "4a", 0.0417, 0.5621, 0.4859], ["H", "4a", 0.1001, 0.2668, 0.2755], ["H", "4a", 0.1328, 0.765, 0.2008], ["H", "4a", 0.1022, 0.9041, -0.0052], ["H", "4a", 0.2313, 0.5848, 0.9422], ["H", "4a", 0.1739, 0.7793, 0.9639], ["H", "4a", 0.2004, 0.8815, 0.4428], ["H", "4a", 0.1902, 0.4207, 0.7252], ["H", "4a", 0.2, 0.9196, 0.7225], ["H", "4a", 0.2418, 0.5443, 0.6839], ["H", "4a", 0.2566, 0.9538, 0.2442], ["S", "4a", 0.0016, 0.219, 0.8208], ["O", "4a", -0.0027, 0.2415, 0.3272], ["O", "4a", 0.012, 0.3441, 0.8241], ["O", "4a", 0.0537, 0.4957, 0.4388], ["O", "4a", 0.0701, 0.1713, 0.9261], ["O", "4a", 0.0716, 0.9197, 0.4533], ["O", "4a", 0.1145, 0.6326, 0.9581], ["O", "4a", 0.1319, 0.1769, 0.729], ["O", "4a", 0.2049, 0.6826, 0.7013], ["O", "4a", 0.1915, 0.0281, 0.2412], ["O", "4a", 0.1986, 0.8594, 0.952], ["O", "4a", 0.2373, 0.5367, 0.1698]], "relaxed_in": "PBE", "starting_structure": "a measured one from the Crystallography Open Database", "before_relaxation": {"space_group": "P2_12_12_1", "cell": {"a": 6.772, "b": 11.728, "c": 11.973}, "sites": [["Zn", "4a", 0.0399, 0.0777, 0.3939], ["H", "4a", 0.015, 0.518, 0.374], ["H", "4a", 0.026, 0.885, 0.496], ["H", "4a", 0.038, 0.631, 0.903], ["H", "4a", 0.06, 0.568, 0.475], ["H", "4a", 0.085, 0.254, 0.271], ["H", "4a", 0.092, 0.754, 0.193], ["H", "4a", 0.122, 0.904, 0.005], ["H", "4a", 0.176, 0.585, 0.945], ["H", "4a", 0.186, 0.81, 0.965], ["H", "4a", 0.197, 0.871, 0.432], ["H", "4a", 0.21, 0.436, 0.714], ["H", "4a", 0.216, 0.912, 0.724], ["H", "4a", 0.238, 0.542, 0.695], ["H", "4a", 0.246, 0.964, 0.25], ["S", "4a", 0.0092, 0.2266, 0.817], ["O", "4a", 0.0047, 0.2392, 0.3293], ["O", "4a", 0.0171, 0.3511, 0.814], ["O", "4a", 0.0657, 0.5097, 0.4376], ["O", "4a", 0.0737, 0.1851, 0.9247], ["O", "4a", 0.0737, 0.9147, 0.4512], ["O", "4a", 0.1091, 0.627, 0.96], ["O", "4a", 0.1369, 0.1803, 0.7287], ["O", "4a", 0.1924, 0.6886, 0.7047], ["O", "4a", 0.1939, 0.0288, 0.2485], ["O", "4a", 0.2032, 0.8642, 0.964], ["O", "4a", 0.2269, 0.5318, 0.1726]]}}, "values": {"volume_Å3_per_atom": 9.26, "density_g_per_cm3": 1.91, "formation_energy_eV_per_atom": -1.122, "band_gap_eV": 4.79, "least_direct_gap_eV": 4.79, "magnetic_order": "none"}, "measured": ["The calculation began from the structure of COD 9017540 (Anderson et al., Mineralogical Magazine, 2005)."], "notes_on_the_results": {"notes": ["Relaxed ZnSO₄·7H₂O: space group P2_12_12_1, 108 atoms in the primitive cell, 9.26 Å³ per atom, 1.91 g/cm³", "Neighbours: Zn has 6 O at 2.06 to 2.23 Å [ZnO₆ octahedron, angles 86 to 95°]. H1, H2, H3, H4, H6, H8, H9, H11, H12 and H14 have 1 O at 0.98 to 1.00 Å, and face 1 O at 1.75 to 1.97 Å (O–H···O 160 to 172°). H5, H7, H10 and H13 have 1 O at 0.99 to 1.00 Å, and face 1 O at 1.69 to 1.73 Å (O–H···O 172 to 177°). S has 4 O (2 at 1.49, 1 at 1.50 and 1 at 1.52 Å). O1, O5, O6, O9, O10 and O11 have 2 H at 0.98 to 1.00 Å (104 to 110° apart) and 1 Zn at 2.06 to 2.23 Å. O2, O4, O7 and O8 have 1 S at 1.49 to 1.52 Å. O3 has 2 H at 0.99 Å (106° apart).", "The strongest bonds, judged by their lengths, form separate ZnO₆H₁₂, SO₄ and H₂O groups, and the shortest contact between those is H–O at 1.69 Å. Between atoms other than H it is O–O at 2.69 Å.", "DFT ends in this structure both from the starting structure and from a learned potential's guess.", "Formation energy: −1.122 eV per atom, from hcp Zn (space group P6_3/mmc), H₂ molecules, orthorhombic S₈ (space group Fddd) and O₂ molecules.", "Magnetism: no moments survive from a start with parallel spins.", "Band gap (PBE): 4.79 eV, direct, at Γ. The valence bands are as high at a point near k = (0.25, 0, 0), to within 0.01 eV. Here k is in the reciprocal axes of the conventional cell."]}, "run_times": {"this_calculation": ["The learned potential PET-MAD, first guess at the structure, which DFT may not use (108 atoms): 69 s on 4 vCPUs (Intel Xeon).", "PBE single point, 2 runs (108 atoms, 12 k-points, spin-polarised): 22 to 23 s each on 16 vCPUs.", "PBE relaxation, 3 runs (108 atoms): from 40 s (54 k-points, 2 steps) to 2.3 min (12 k-points, 9 steps) on 16 vCPUs (Intel Xeon), summing to 5.1 min.", "PBE single point with band energies, 2 runs (108 atoms, 12 k-points): 27 s (bands at 11 k-points) and 4.3 min (bands at 47 k-points) on 16 vCPUs.", "Together these used 2.9 vCPU-hours."]}}